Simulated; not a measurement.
{"formula": "ScTi2Zn3", "space_group": "P4/mmm", "property": "plasma frequency and Fermi velocity", "method": {"name": "r²SCAN", "program": "The DFT code and BoltzTraP2 26.3.1", "known_error": "In our tests on 28 metals, its plasma frequencies missed the measured ones by 13% in the median and were mostly too high, most of all in the magnets Fe and FeSn, at 1.7 and 2.6 times the measured."}, "notes": ["BoltzTraP2 interpolated the bands from 192 irreducible k-points. The sums over the Fermi surface are at 300 K, without spin–orbit coupling, averaged over magnetic domains. The plasma frequency is Drude's, unscreened. All electrons are taken to have one mean free path λ, which isn't calculated. Correlations that make electrons heavier are left out.", "These are the figures of the magnetic order that is given, and can change much with that order.", "The remaining notes are on the crystal's structure and ground state.", "r²SCAN can give a metal moments that are too large, or that the real one lacks, and can choose the wrong order."], "caution": "The crystal's structure or ground state is in some doubt; see the notes after the results.", "values": {"plasma_frequency_eV": 2.71, "rms_fermi_velocity_1e5_m_per_s": 3.3, "resistivity_times_mean_free_path_1e-16_ohm_m2": 23.3}, "structure": {"cell": {"a": 3.223, "c": 9.448}, "sites": [["Sc", "1a", 0, 0, 0], ["Ti", "2g", 0, 0, 0.3422], ["Zn", "1d", 0.5, 0.5, 0.5], ["Zn", "2h", 0.5, 0.5, 0.1827]], "relaxed_in": "r²SCAN", "starting_structure": "a calculated one from the Alexandria database"}, "ground_state": {"method": "r²SCAN", "program": "dft", "energy_above_hull_meV_per_atom": 30, "magnetic_order": "antiferromagnetic"}, "notes_on_the_results": {"notes": ["On their own k-mesh, these sums have 0.42 states per eV and atom at the Fermi level.", "The resistivity times λ is 23.4 × 10⁻¹⁶ Ω m² in the ab plane and 23.3 along c, with a harmonic mean of 23.3.", "The remaining notes are on the crystal's structure and ground state.", "In its magnetic order, a distortion strains the crystal by up to 0.8%, which is averaged out in the structure that is given."]}, "run_times": {"this_property": ["r²SCAN single point with band energies, 3 runs (12 atoms, 468 k-points, spin-polarised): from 20 s (bands at 84 k-points) to 33 s (bands at 320 k-points) on 16 vCPUs (AMD EPYC), summing to 77 s.", "BoltzTraP2, band interpolation and Boltzmann transport, 2 runs (12 atoms, 14 bands): 5 s (84 irreducible k-points) and 5 s (192 irreducible k-points) on 4 vCPUs (AMD EPYC).", "Together these used 21 vCPU-minutes."]}}